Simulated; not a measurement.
{"formula": "Ca2Ir2Zn3", "space_group": "C2/m", "property": "optical response and colour of a metal", "method": {"name": "r²SCAN", "program": "dft", "known_error": "In our tests on 21 metals, its reflectance near 633 nm missed the measured one by 4 percentage points in the median, but by 19 to 28 in copper, TiN and AuAl₂, and in an earlier test by 38 in VN."}, "notes": ["The spectrum is that of independent particles, without local fields or spin–orbit coupling. The free electrons' damping isn't calculated, but taken as 0.1 eV. The transitions between bands are smeared by 0.1 eV, and their lifetimes, which would smooth peaks and dips, are left out.", "A reflectance is a flat surface's at normal incidence, and the colour is that of its mirror reflection in daylight. They and ε are means over polarisations. The film is free-standing and has that mean ε, and the sunlight is AM1.5G. The sphere is far smaller than the wavelength, and a value for a range is a mean over photon energy.", "The lowest plasmon is taken as the first energy at which ε₁ rises through zero with an ε₂ under 2, or under 5 if that zero is sharp. The strongest peak of energy loss can lie far higher. Over 8 eV ε₁ often grazes zero, so the plasmon can be many eV wide, and another zero could have counted. Its energy hasn't been tested against measurement."], "structure": {"cell": {"a": 10.32, "b": 4.189, "c": 7.008, "beta": 116.66}, "sites": [["Ca", "4i", 0.3564, 0, 0.2259], ["Ir", "4i", 0.3714, 0, 0.8035], ["Zn", "2a", 0, 0, 0], ["Zn", "4i", 0.1566, 0, 0.4309]], "relaxed_in": "r²SCAN", "starting_structure": "a calculated one from the Open Quantum Materials Database"}, "values": {"unscreened_plasma_energy_of_free_electrons_eV": 4.04, "least_unscreened_plasma_energy_over_polarisations_eV": 2.82, "polarisation_of_plasmon_and_onset": "in the direction in which the crystal conducts best", "lowest_plasmon_eV": 11.59, "interband_onset_eV": null, "reflectance_percent": {"450 nm": 48, "550 nm": 56, "633 nm": 58, "650 nm": 58}, "permittivity_at_633_nm": {"ε1": -6.8, "ε2": 13}, "interband_ε2": {"0.5 eV": 79, "0.75 eV": 55, "1 eV": 30, "1.25 eV": 23, "1.5 eV": 22, "2 eV": 13, "3 eV": 8.2, "5 eV": 5.1}, "plasmonic_quality_−ε1/ε2_at_633_nm": 0.52, "colour_CIELAB": {"L*": 79, "a*": -1, "b*": 8, "C*": 8}, "sunlight_absorbed_by_an_opaque_piece_percent": 40, "daylight_through_a_10_nm_film_percent": 37, "width_of_hyperbolic_range_eV": 0.0, "absorption_of_a_small_sphere_in_water_um2_per_um3": {"400 to 700 nm": 22, "700 to 1350 nm": 6.1}, "mean_interband_ε2_from_800_to_2500_nm": 39}, "ground_state": {"method": "r²SCAN", "program": "dft", "energy_above_hull_meV_per_atom": 46, "magnetic_order": "none"}, "notes_on_the_results": {"notes": ["The free electrons' plasma energy is 4.04 eV (5.0 along b, 4.0 at 52° from c and 2.8 at 26° from a). The plasmon is given for light polarised in the direction in which the crystal conducts best. That polarisation's ε₁ first rises through zero at 6.53 eV, but with an ε₂ of 3.1 that is too damped to count as a plasmon. With such a loss a zero counts only if its width is under a fifth of its energy, and this one's width is 3.52 eV. The lowest zero that is sharp, or has little loss, is the plasmon at 11.59 eV.", "For light polarised in the direction in which the crystal conducts best, the ε₂ of the transitions between bands is already over 1 at 0.3 eV, the lowest energy that is looked at, so no onset is given. A clear window, in which it stays under 1 just above the plasmon, is looked for only where the plasmon lies under 5 eV.", "At 633 nm, by axis, ε is −12 + 15i at 49° from c, −12 + 15i along b and 4.2 + 9.4i at 23° from a. Depending on the polarisation, the reflectance runs from 35 to 69%, a contrast of 34 points.", "The absorption of a small sphere of it in water has no strong, clear peak between 0.5 and 5 eV, but rises to 96 μm² per μm³ by 5 eV. The sphere's plasmon needs ε₁ near −3.5 and a small ε₂.", "From 1.19 eV to 7.87 eV, ε₁ is negative for one polarisation and positive for another. But to count as hyperbolic it has to be larger in size than ε₂ in both, and no such range is 0.05 eV wide. Within that stretch it comes nearest at 1.92 eV, where ε is −13 + 15i along b and 4.2 + 9.2i at 22° from a."]}, "run_times": {"this_property": ["r²SCAN single point with independent-particle optics (7 atoms, 450 k-points, 107 bands, k·p interpolation between the k-points): 2.1 min on 4 vCPUs (AMD EPYC)."]}}